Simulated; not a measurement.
{"formula": "Hf3TaMn3Fe5", "space_group": "P3m1", "property": "magnetic ground state among collinear orders", "method": {"name": "r²SCAN", "program": "dft", "known_error": "On metals of V to Ni other than oxides and halides in our tests, it told rightly whether a magnet has a net moment or is an antiferromagnet in 82 of 96, made strong magnets' net moments 14% too large on average, and gave moments to 13 of 22 that have no magnetic order. Its competing phases and elements may have used any of our builds. Put on one zero, their energies agreed within 0.13 meV per atom in nine of ten, but about one magnetic run in fifty ended in another state."}, "notes": ["The moments are spins alone, and a site's is that within a sphere whose radius is about 0.4 of its atom's shortest bond.", "A label such as Hf1 counts that element's sites, in the structure's order.", "The values with spin–orbit coupling rest on a further run, with no atom moved and the spins started along c. All the others leave it out.", "The polarisation is averaged over about 0.1 eV.", "Moments that are too large can reverse the polarisation's sign, as they do in iron.", "r²SCAN puts the magnetic metals Cr, Fe and Co too low in energy beside many of their compounds, so one that has been made can seem unstable, most of all where that element is among its competing phases.", "In our tests r²SCAN made most magnetic metals' net moments too large, a few by over half. A weak moment can be several times too large, and even a large one may not be real.", "The magnetic orders were compared without spin–orbit coupling, which is strong on Ta, and can change which is lowest."], "caution": "Some of these results are doubtful; see the notes after them.", "values": {"magnetic_order": "ferrimagnetic", "kind_of_order_is_decided_in_this_method": true, "net_moment_μB_per_formula_unit": 14.44, "magnetisation_T": 0.97, "site_moments_μB": {"Hf1": -0.51, "Hf2": -0.61, "Hf3": -0.57, "Ta": -0.81, "Mn": 2.35, "Fe1": 2.38, "Fe2": 2.34, "Fe3": 2.5}, "spin_polarisation_at_fermi_level_percent": 24, "with_spin_orbit": {"sizes_of_spin_moments_μB": {"Hf": 0.56, "Ta": 0.79, "Mn": 2.35, "Fe": {"from": 2.33, "to": 2.5}}, "net_spin_moment_μB_per_formula_unit": 14.47}, "without_it_on_the_same_k_points": {"sizes_of_spin_moments_μB": {"Hf": 0.56, "Ta": 0.8, "Mn": 2.35, "Fe": {"from": 2.33, "to": 2.5}}, "net_spin_moment_μB_per_formula_unit": 14.45}, "list_of_orders": [{"order": "parallel spins on Mn, Fe1, Fe2 and Fe3 with Hf1, Hf2, Hf3 and Ta opposed", "energy_meV_per_magnetic_atom": 0}, {"order": "spins opposed in none of the Fe2–Fe3 pairs at 2.44 Å, 2/3 of the Fe2–Mn pairs at 2.46 Å and 2/3 of the Fe1–Mn pairs at 2.51 Å", "energy_meV_per_magnetic_atom": 18.7}, {"order": "spins opposed in none of the Fe2–Fe3 pairs at 2.44 Å, all of the Fe2–Mn pairs at 2.46 Å and none of the Fe1–Mn pairs at 2.51 Å", "energy_meV_per_magnetic_atom": 19.6}, {"order": "Fe opposed to Mn (spins opposed in none of the Fe2–Fe3 pairs at 2.44 Å, all of the Fe2–Mn pairs at 2.46 Å and all of the Fe1–Mn pairs at 2.51 Å)", "energy_meV_per_magnetic_atom": 47}, {"order": "spins opposed in all of the Fe2–Fe3 pairs at 2.44 Å, none of the Fe2–Mn pairs at 2.46 Å and none of the Fe1–Mn pairs at 2.51 Å", "energy_meV_per_magnetic_atom": 69}]}, "structure": {"cell": {"a": 4.986, "c": 8.03}, "sites": [["Hf", "1a", 0, 0, 0], ["Hf", "1a", 0, 0, 0.3796], ["Hf", "1b", "1/3", "2/3", 0.5056], ["Ta", "1b", "1/3", "2/3", 0.8771], ["Mn", "3d", 0.8329, 0.1671, 0.6952], ["Fe", "1c", "2/3", "1/3", 0.4392], ["Fe", "1c", "2/3", "1/3", 0.9439], ["Fe", "3d", 0.4986, 0.5014, 0.1888]], "relaxed_in": "r²SCAN", "starting_structure": "a calculated one, made by putting other elements into a structure from the Materials Project or the Crystallography Open Database and relaxing it with the learned potential PET-OMat"}, "ground_state": {"method": "r²SCAN", "program": "dft", "energy_above_hull_meV_per_atom": 61}, "notes_on_the_results": {"notes": ["By their coarse meshes of k-points, the list's energies can be several meV off.", "This is the lowest state found from 27 collinear starts. The list's distances and energies, per Mn or Fe atom, are from rougher runs with fewer k-points, on the structure relaxed from parallel spins. With the two compared states relaxed and with the full k-points, the best other state whose large spins aren't parallel lies 9.0 meV per Mn or Fe atom higher. The list leaves out further states, from +28 up."]}}